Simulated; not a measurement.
{"formula": "Pd0.254Co0.746", "space_group": "Fm-3m", "property": "random alloy", "of": {"alloy": "Pd1-xCox", "x": 0.746}, "method": {"name": "r²SCAN on a special quasirandom cell of 63 atoms, at 0 K and without the entropy of mixing", "program": "The DFT code, and icet 4.0 for the arrangement", "known_error": "In our tests on eight alloys of two metals, the mixing energy missed the measured or fitted one by 17 meV per atom on average, and by 48 in Cu–Au; but only one of those (Fe–V) had Cr, Fe or Co, and in other tests the formation energies of several compounds of these metals were 100 to 200 meV per atom off."}, "notes": ["The cell's spins were started in the ferromagnetic order that was found for Co, but any on Pd as they lie in Pd. No other start was tried, so a lower state may exist, and a real alloy's spins may be disordered. The mixing energy is taken from each end member's own lowest state, which for Pd is ferromagnetic.", "In our tests on metals, r²SCAN made strong magnets' moments 14% too large on average, and gave moments to many that have no magnetic order, which can also shift a mixing energy.", "The distances are means over each shared site's 12 nearest atoms.", "The formation energy is relative to ferromagnetic fcc Co (lower in r²SCAN than its usual form) and fcc Pd (ferromagnetic in r²SCAN, unlike the real metal; the moments lower it by about 10 meV per atom).", "Our list of phases has no other structure of this formula, so none was compared.", "r²SCAN puts the magnetic metals Cr, Fe and Co too low in energy beside many of their compounds, so one that has been made can seem unstable, most of all where that element is among its competing phases. In our tests, the formation energies of CoSb, Co₂P, Zr₂Co, HfCo₂, FeGe, FeSi and Cr₃Si lay about 0.1 to 0.2 eV per atom above measured ones, but those of Pt's alloys with Cr or Fe (CrPt₃, FePt, FePt₃ and Fe₃Pt) lay about as far below."], "structure": {"cell": {"a": 3.634}, "sites": [[{"Pd": 0.254, "Co": 0.746}, "4a", 0, 0, 0]], "relaxed_in": "r²SCAN", "starting_structure": "one between the relaxed Pd and Co, both begun in the structure of Pd, which is a measured one from the Crystallography Open Database"}, "values": {"mixing_energy_meV_per_atom": 62.2, "interaction_parameter_eV_per_shared_site": 0.328, "formation_energy_eV_per_atom": 0.062, "net_spin_moment_μB_per_atom": 1.5, "mean_sizes_of_spin_moments_in_atomic_spheres_μB": {"Co": 2.04, "Pd": 0.28}, "density_g_per_cm3": 9.83, "volume_Å3_per_atom": 12.0, "volume_above_vegards_law_percent": 1.6, "mean_nearest_neighbour_distances_Å": {"Pd–Pd": 2.64, "Pd–Co": 2.61, "Co–Co": 2.54}}, "ground_state": {"method": "r²SCAN", "program": "dft", "energy_above_hull_meV_per_atom": 72}, "notes_on_the_results": {"notes": ["Among measured and predicted phases the hull is of Co in its lowest form and CoPd2 (I4/mmm), and lies 10 meV per atom below the end members in this structure, from which the mixing energy is taken.", "The mixing energy takes the end members on the cell's own k-points, and would be 62.2 meV per atom with them on their usual meshes. In our tests on small cells of metals, the k-points left errors of up to 4 meV per atom in the mixing energy.", "The structure is the supercell's average, in Pd's symmetry, and the atoms lie up to 0.24 Å from its sites. A learned potential took the relaxation's first steps, and DFT finished it."]}, "run_times": {"this_property": ["r²SCAN single point, 22 runs: from 1 s (1 atom, 15×15×15 k-mesh, light settings) to 3.0 min (1 atom, 9,450 k-points, spin-polarised) on 4 vCPUs, summing to 6.2 min.", "r²SCAN single point (63 atoms, 150 k-points, spin-polarised): 4.8 h on 32 vCPUs (AMD EPYC).", "r²SCAN relaxation, 8 runs: from 9 s (1 atom, 18×18×18 k-mesh, spin-polarised, 4 steps) to 50 s (2 atoms, 4,000 k-points, spin-polarised, 8 steps) on 4 vCPUs, summing to 3.2 min.", "r²SCAN relaxation, 3 runs (spin-polarised): from 21 s (2 atoms, 10,976 k-points, 5 steps) to 8.6 h (63 atoms, 4×4×4 k-mesh, 6 steps) on 16 vCPUs (AMD EPYC), summing to 8.6 h.", "r²SCAN single point with band energies, 2 runs (1 atom, spin-polarised): 10 s (24×24×24 k-mesh, bands at 413 k-points) and 11 s (27×27×27 k-mesh, bands at 515 k-points) on 4 vCPUs.", "The learned potential PET-OMat, first guess at the structure, which DFT may not use (1 atom): 8 s on 4 vCPUs (Intel Xeon).", "The learned potential PET-OMat, relaxations of the shaken end members, with the choice of their supercell (63 atoms): 37 s on 4 vCPUs (Intel Xeon).", "icet and the learned potential PET-OMat, search for a special quasirandom structure, and its relaxation to start DFT from (63 atoms): 24 s on 4 vCPUs (Intel Xeon).", "Together these used 290 vCPU-hours.", "Its runs, timed or not, include those on its pure end members."]}}